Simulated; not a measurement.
{"formula": "Cd4TeSeS2", "space_group": "I-42m", "property": "point defect", "of": {"defect": "Cd vacancy"}, "method": {"name": "HSE06 supercell at one k-point, with the atoms held where r²SCAN+rVV10 left them after a search in PBEsol, and corrected for its size", "program": "VASP 6.6.1, with our DFT code for the band gap and the permittivities, and pydefect 0.10.1 for the correction", "known_error": "This sort of defect wasn't checked systematically, but donors' levels deeper than 0.1 eV were 0.3 eV from measured ones on average, and anion vacancies' 0.5 eV."}, "notes": ["Charges from +4 to −2 were calculated, in a supercell of 48 atoms whose images lie 11.4 Å apart. There, at one mean-value k-point, away from Γ, VASP relaxed 34 defect structures with PBEsol, and then, with r²SCAN+rVV10, the best at each charge that the defect held. A relaxation stops, often at its first step in the second functional, once it is predicted to gain under 4 meV more in the first or 8 meV in the second, and that gain is counted. One that runs out of steps may have up to 50 meV left. The size correction (after Kumagai and Oba) uses a static permittivity of 9.8.", "At a charge of 0 or above, the vacancy's holes can bond the anions around it in many ways. So further starting structures brought those anions together, or moved one towards the empty site. The most promising new structures, if any, were also relaxed in r²SCAN+rVV10, and count where it finds them clearly lower. A still lower one isn't ruled out.", "The remaining notes are on the crystal's structure and ground state.", "Without spin–orbit coupling, a narrow gap in r²SCAN+rVV10 of a compound of Sb, Te, Hg or Tl can be too wide as well as too narrow.", "With spin–orbit coupling a gap in r²SCAN+rVV10 is usually too narrow, so it needn't be nearer the real one than the gap without."], "caution": "Some of these results are doubtful; see the notes after them.", "values": {"host_band_gap_eV": 1.59, "stable_charges": [2, 0, -2], "further_charges_may_be_stable": true, "transition_levels": [{"charges": "+2/0", "above_valence_band_eV": 0.53, "below_conduction_band_eV": 1.06}, {"charges": "0/-2", "above_valence_band_eV": 0.91, "below_conduction_band_eV": 0.68}]}, "structure": {"cell": {"a": 6.09, "c": 12.104}, "sites": [["Cd", "8i", 0.2392, 0.2392, 0.3644], ["Te", "2a", 0, 0, 0], ["Se", "2b", 0, 0, 0.5], ["S", "4d", 0, 0.5, 0.25]], "relaxed_in": "r²SCAN+rVV10", "starting_structure": "a calculated one from the Alexandria database"}, "ground_state": {"method": "r²SCAN+rVV10", "program": "our DFT code", "energy_above_hull_meV_per_atom": 24, "magnetic_order": "none"}, "notes_on_the_results": {"notes": ["VASP then ran HSE06 on seven of the defect's structures and on the perfect cell, with the atoms held. Those are the states that were stable in r²SCAN or might become so, and the hybrid hasn't tested any other charge. The valence-band top is the perfect cell's highest level, moved by r²SCAN's step from its k-point to the true top, and the gap of 1.6 eV is HSE06's by our DFT code. These values leave out spin–orbit coupling, which narrows the ground state's gap by 0.14 eV.", "As the Fermi level rises through the gap, the defect's charge goes from +2 to 0, then −2. (+2/0) lies 0.53 eV above the valence-band top and 1.06 eV below the conduction-band bottom. It takes more than one electron at once (negative U), and there the charge +1 lies 0.51 eV higher. (0/−2) lies 0.91 eV above the valence-band top and 0.68 eV below the conduction-band bottom. It takes more than one electron at once, but there the charge −1 lies 0.01 eV higher, so near that a negative U isn't shown.", "Counting from the valence-band top, the study from r²SCAN+rVV10's energies, in the same gap, has (+2/0) at 0.37 eV; (0/−1) at 0.66 eV; (−1/−2) at 0.92 eV.", "At a charge of −2, its 2 nearest S (at first 2.56 Å away) move about 0.05 Å inwards, its nearest Se (at first 2.63 Å away) moves about 0.25 Å inwards, and its nearest Te (at first 2.78 Å away) moves about 0.5 Å inwards. At a charge of 0, one Te atom nearby moves 1.0 Å towards the site, and then has 1 Se at 2.62 Å and 2 Cd at 2.87 Å. At a charge of +2, one Te atom nearby moves 3.2 Å, into the empty site, and then has 2 S at 2.67 Å and 1 Se at 2.68 Å.", "At a charge of +2 it has in effect become Te on Cd's site beside a vacancy of Te. No barrier to that change was calculated, so a plain vacancy may persist, with other levels. Only the nearest neighbours are listed, so longer bonds may be left out."]}, "run_times": {"this_property": ["Our DFT code, r²SCAN single point, 2 runs (8 atoms): 6 s (75 k-points) and 24 s (200 k-points) on 4 vCPUs.", "Our DFT code, r²SCAN single point with band energies, 3 runs (8 atoms, 75 k-points): from 10 s (bands at 4 k-points) to 15 s (bands at 3 k-points) on 4 vCPUs (Intel Xeon), summing to 36 s.", "Our DFT code, HSE06 single point (8 atoms, 75 k-points): 44 s on 16 vCPUs (AMD EPYC).", "Our DFT code, r²SCAN DFPT Γ-point phonons, permittivity and Born charges with their ground state (8 atoms, 5×5×5 k-mesh, 8×8×8 k-mesh for the density and further k-points of its own for the field's response): 2.3 min on 16 vCPUs (AMD EPYC).", "pydefect, finite-size charge corrections, 39 runs: 2 to 4 s each on 4 vCPUs, summing to 1.9 min.", "Its runs, timed or not, include those on the perfect crystal, and the semilocal search for the defect's structures."]}}